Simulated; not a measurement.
{"formula": "MoCrPd6", "space_group": "P4/mmm", "property": "magnetic ground state among collinear orders", "method": {"name": "r²SCAN", "program": "dft", "known_error": "On metals of V to Ni other than oxides and halides in our tests, it told rightly whether a magnet has a net moment or is an antiferromagnet in 82 of 96, made strong magnets' net moments 14% too large on average, and gave moments to 13 of 22 that have no magnetic order. Its competing phases and elements may have used any of our builds. Put on one zero, their energies agreed within 0.13 meV per atom in nine of ten, but about one magnetic run in fifty ended in another state."}, "notes": ["The moments are spins alone, and a site's is that within a sphere whose radius is about 0.4 of its atom's shortest bond.", "r²SCAN puts the magnetic metals Cr, Fe and Co too low in energy beside many of their compounds, so one that has been made can seem unstable, most of all where that element is among its competing phases.", "Plain r²SCAN's moments in the antiferromagnetic metals that we tested were about right where the measured ones are large, but 1 to 2 μB too high where those are about 2 μB or less. Plain r²SCAN also gives moments, small or large, to many metals that have no magnetic order."], "caution": "Some of these results are doubtful; see the notes after them.", "values": {"magnetic_order": "antiferromagnetic", "kind_of_order_is_decided_in_this_method": true, "net_moment_μB_per_formula_unit": 0.0, "site_moments_μB": {"Mo": [0.9, -0.9], "Cr": [3.57, -3.57]}, "list_of_orders": [{"order": "the ground state's order (spins opposed in all of the Cr–Cr pairs at 3.90 Å and none at 7.83 Å)", "energy_meV_per_magnetic_atom": -35}, {"order": "parallel spins", "energy_meV_per_magnetic_atom": 0}, {"order": "spins opposed in all of the Cr–Cr pairs at 3.90 Å and all at 7.83 Å", "energy_meV_per_magnetic_atom": 16.2}, {"order": "spins opposed in none of the Cr–Cr pairs at 3.90 Å and all at 7.83 Å", "energy_meV_per_magnetic_atom": 23}]}, "structure": {"cell": {"a": 3.897, "c": 7.825}, "sites": [["Mo", "1a", 0, 0, 0], ["Cr", "1b", 0, 0, 0.5], ["Pd", "1c", 0.5, 0.5, 0], ["Pd", "1d", 0.5, 0.5, 0.5], ["Pd", "4i", 0, 0.5, 0.2439]], "relaxed_in": "r²SCAN", "starting_structure": "a calculated one from the Alexandria database"}, "ground_state": {"method": "r²SCAN", "program": "dft", "energy_above_hull_meV_per_atom": 21}, "notes_on_the_results": {"notes": ["By their coarse meshes of k-points, the list's energies can be several meV off.", "Spins are opposed in all of the Cr–Cr pairs at 3.90 Å and in none at 5.51 Å. The spins form alternating (110) layers, 2.8 Å apart.", "This is the lowest state found from seven collinear starts. The list's distances and energies, per Cr, are from rougher runs with fewer k-points, on the structure relaxed from parallel spins. With the full k-points, and relaxed only where that promised a gain, this state lies 33 meV per Cr below parallel spins. Relaxing this order promised next to no gain, so its structure is the one to which the parallel start relaxed. The list leaves out further states, from +135 up."]}}